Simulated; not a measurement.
{"formula": "RaLaCuO2(BO3)", "space_group": "P4bm", "property": "Bader charges", "method": {"name": "r²SCAN+U (U = 3 eV on Cu), with Bader's analysis of the density", "program": "our DFT code", "known_error": "In our tests on over 100 crystals, our DFT code's and VASP's mean charges of an element differed by 0.01 e in the median, and by about 0.3 e at most, in perchlorates, where our DFT code's match a calculation with all the electrons."}, "notes": ["Sites are numbered by element in the order of the structure's list, and are given only where an element's atoms differ by 0.05 e or more.", "A Bader charge is not an oxidation state: in a salt it's usually smaller, and in an alloy it also counts how the atoms share the space.", "Our own script averages the atoms' charges, and gives any maximum of the density on a bond between two like atoms of a non-metal or metalloid to those atoms.", "The values leave out spin–orbit coupling.", "The remaining notes are on the crystal's structure and ground state.", "Nearly all the compounds of Ra from which the hull is built are copies of like elements' compounds, so a missing competing phase is likelier than usual.", "In our tests on ten oxides and oxychlorides of divalent Cu, the gap in r²SCAN with a U missed measured ones by 0.4 eV on average, and was from 1.0 too narrow to 0.4 too wide.", "r²SCAN+U can choose the wrong magnetic order, or give one to a crystal that really has none."], "structure": {"cell": {"a": 5.62, "c": 7.635}, "sites": [["Ra", "2a", 0, 0, 0], ["La", "2a", 0, 0, 0.4983], ["Cu", "2b", 0.5, 0, 0.2737], ["B", "2b", 0.5, 0, 0.7644], ["O", "2b", 0.5, 0, 0.946], ["O", "4c", 0.1524, 0.6524, 0.6774], ["O", "4c", 0.2526, 0.7526, 0.2926]], "relaxed_in": "r²SCAN+U (U = 3 eV on Cu)", "starting_structure": "a guess, made by putting other elements into another crystal's structure, with its cell estimated from like compounds, by learned potentials and a fit to DFT's volumes"}, "values": {"mean_charges_e": {"Ra": 1.63, "La": 2.18, "Cu": 1.11, "B": 2.4, "O": -1.46}, "charges_of_unlike_sites_e": {"O1": -1.61, "O2": -1.57, "O3": -1.29}, "mean_basin_volumes_Å3": {"Ra": 25.0, "La": 17.4, "Cu": 10.3, "B": 1.5, "O": 13.3}}, "ground_state": {"method": "r²SCAN+U", "program": "our DFT code", "energy_above_hull_meV_per_atom": 0, "magnetic_order": "antiferromagnetic"}, "run_times": {"this_property": ["Our DFT code, r²SCAN+U single point with Bader charges (18 atoms, 150 k-points, spin-polarised): 39 s on 16 vCPUs (AMD EPYC)."]}}